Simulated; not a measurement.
{"formula": "Y2Zr2O5S2", "space_group": "I4/mmm", "property": "effective masses", "method": {"name": "r²SCAN without spin–orbit coupling or phonons, as the bare bands' conductivity masses, averaged over each edge's carriers at 300 K", "program": "The DFT code and BoltzTraP2 26.3.1", "known_error": "In our tests against HSE06 with spin–orbit coupling, r²SCAN's mean masses were 8% off for the electrons of 12 semiconductors and 13% off for the holes of nine, which were mostly too light."}, "notes": ["A carrier's mass is the harmonic mean over directions.", "The distance to the next band is the least at one k-point, among the states within 0.1 eV of the edge.", "Values are capped at 50 mₑ. A heavier mass is only rough, and the interpolation's noise can make it far too light.", "The remaining notes are on the crystal's structure and ground state.", "The gap in r²SCAN is typically 20 to 30% too narrow, by our tests."], "values": {"electron_mass_mₑ": 0.8, "electron_masses_by_direction_mₑ": {"in the ab plane": 0.53, "along c": 39}, "electron_density_of_states_mass_mₑ": 1.5, "effective_density_of_conduction_states_at_300_K_per_cm3": 4.4e+19, "conduction_bottom_at": "Γ", "distance_to_the_next_conduction_band_eV": 0.01, "hole_mass_mₑ": 0.83, "hole_masses_by_direction_mₑ": {"in the ab plane": 0.55, "along c": "over 50"}, "hole_density_of_states_mass_mₑ": 2.5, "effective_density_of_valence_states_at_300_K_per_cm3": 9.9e+19, "valence_top_at": "Γ", "distance_to_the_next_valence_band_eV": 0.0}, "structure": {"cell": {"a": 3.922, "c": 23.821}, "sites": [["Y", "4e", 0, 0, 0.3272], ["Zr", "4e", 0, 0, 0.0824], ["O", "2a", 0, 0, 0], ["O", "8g", 0, 0.5, 0.1083], ["S", "4e", 0, 0, 0.2077]], "relaxed_in": "r²SCAN", "starting_structure": "a calculated one from the Alexandria database"}, "ground_state": {"method": "r²SCAN", "program": "dft", "energy_above_hull_meV_per_atom": 36, "magnetic_order": "none"}, "notes_on_the_results": {"notes": ["Holes, whose edge lies at Γ: 0.55 mₑ in the ab plane and 970 along c, with a harmonic mean of 0.83. Their density-of-states mass, with all bands and valleys, is 2.50 mₑ. Two bands meet at the edge."]}, "run_times": {"this_property": ["r²SCAN single point with band energies, 3 runs (11 atoms, 49 k-points): from 5 s (bands at 1 k-point) to 14 s (bands at 63 k-points) on 4 vCPUs (AMD EPYC), summing to 27 s.", "r²SCAN single point with band energies, 4 runs (11 atoms, 49 k-points): from 11 s (bands at 151 k-points) to 14 s (bands at 320 k-points) on 16 vCPUs (AMD EPYC), summing to 50 s.", "BoltzTraP2, band interpolation and Boltzmann transport (11 atoms, 6 bands, 480 irreducible k-points): 14 s on 4 vCPUs (AMD EPYC).", "Together these used 16 vCPU-minutes."]}}